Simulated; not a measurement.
{"formula": "SbOF3", "space_group": "Immm", "property": "orbital make-up of the electronic states", "method": {"name": "r²SCAN+rVV10, with Löwdin's projections of the states", "program": "our DFT code", "known_error": "In our tests on 61 crystals, our DFT code and VASP agreed within 0.05 eV on a centre and 1 point on a share nine times in ten, but another choice of orbitals often changes a share by 10 to 60% of itself, and typically moves a centre by 0.1 eV, or by 0.3 for an early metal's d and 0.7 for a metal's p."}, "notes": ["Our DFT code projects the states on free atoms' orbitals, made orthogonal by Löwdin's method, and our own script averages over energy, so counts and shares are approximate.", "A shell's centre is the mean energy of the middle 80% of its filled states, over all its element's atoms, and its marks are the means around their 10% and 90% points. Its count includes its share of the bonds, so a formally empty shell has one too.", "What a shell has below the lowest energy that is counted, as in the 2s bands of N, O and F, is left out, so its count can be short.", "Energies are from the valence-band top, and states are counted down to −12 eV, or −17 for Sb 5s. A shell may have gaps between its marks, so its centre is a mean and needn't be a level. Weight in a distant band can pull a mark far out, and the centre too.", "The shares of the highest filled and the lowest empty state are means over any states that are degenerate with them. Those within 0.3 eV can differ, since a flatter band nearby can outweigh that state.", "The rest of the states lies in shells that aren't named, such as most elements' outer s, or in no orbital, as between the atoms.", "These states are calculated without spin–orbit coupling, which would split Sb 5p.", "The remaining notes are on the crystal's structure and ground state.", "The gap of a halide in r²SCAN+rVV10 is typically 25 to 35% too narrow, by our tests."], "caution": "The crystal's structure or ground state is in some doubt; see the notes after the results.", "structure": {"cell": {"a": 3.748, "b": 4.066, "c": 8.143}, "sites": [["Sb", "2a", 0, 0, 0], ["O", "2b", 0, 0.5, 0.5], ["F", "2d", 0.5, 0, 0.5], ["F", "4i", 0, 0, 0.2293]], "relaxed_in": "r²SCAN+rVV10", "starting_structure": "a calculated one from the Materials Project"}, "values": {"filled_shells": {"Sb 5s": {"electrons_per_atom": 0.6, "centre_eV": -8.63, "lower_mark_eV": -10.1, "upper_mark_eV": -5.1}, "Sb 5p": {"electrons_per_atom": 0.9, "centre_eV": -5.2, "lower_mark_eV": -8.0, "upper_mark_eV": -1.9}, "O 2p": {"electrons_per_atom": 5.1, "centre_eV": -1.63, "lower_mark_eV": -6.6, "upper_mark_eV": -0.2}, "F 2p": {"electrons_per_atom": 5.6, "centre_eV": -3.17, "lower_mark_eV": -5.9, "upper_mark_eV": -1.6}}, "shares_within_0.3_eV_of_the_valence_band_top_percent": {"O 2p": 77, "F 2p": 22, "Sb 5p": 1, "the rest": 1}, "shares_within_0.3_eV_of_the_conduction_band_bottom_percent": {"Sb 5s": 54, "F 2p": 30, "O 2p": 1, "Sb 5p": 1, "the rest": 14}, "shares_of_the_highest_filled_state_percent": {"O 2p": 77, "F 2p": 22, "the rest": 1}, "shares_of_the_lowest_empty_state_percent": {"Sb 5s": 55, "F 2p": 30, "the rest": 15}}, "ground_state": {"method": "r²SCAN+rVV10", "program": "our DFT code", "energy_above_hull_meV_per_atom": 37, "magnetic_order": "none"}, "notes_on_the_results": {"notes": ["The remaining notes are on the crystal's structure and ground state.", "Another structure of this formula, one built by analogy with a form of IOF₃, in space group P2_12_12_1, whose strongest bonds, judged by their lengths, form a three-dimensional network, lies 31 meV per atom below the crystal."]}, "run_times": {"this_property": ["Our DFT code, r²SCAN+rVV10 single point with density of states (5 atoms, 8×8×8 k-mesh, 16×16×16 k-mesh for the density of states): 13 s on 16 vCPUs (Intel Xeon)."]}}